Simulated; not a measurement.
{"formula": "Ho2CrO6", "space_group": "C2/c", "property": "effective masses", "method": {"name": "r²SCAN without spin–orbit coupling or phonons, as the bare bands' conductivity masses, averaged over each edge's carriers at 300 K", "program": "Our DFT code and BoltzTraP2 26.3.1"}, "notes": ["A carrier's mass is the harmonic mean over directions.", "The distance to the next band is the least at one k-point, among the states within 0.1 eV of the edge.", "Real 4f levels, which are left out, can lie within the gap, and then take the place of a band edge.", "Coordinates of k are in the reciprocal axes of the conventional cell.", "The remaining notes are on the crystal's structure and ground state.", "Ho is calculated as trivalent, with its 4f electrons held in the core, so their moment and levels are left out. Its PAW file is pslibrary's, regenerated with an added f projector that was set by agreement with VASP.", "The gap in r²SCAN is usually too narrow, but the 4f levels that are left out, above all Pr's and Tb's, can really lie inside a wide gap, and make the real one narrower still."], "caution": "Some of these results are doubtful; see the notes after them.", "values": {"electron_mass_mₑ": 5.5, "electron_masses_by_direction_mₑ": {"along b": 3.5, "at 17° from c": 4.7, "at 17° from the normal to the bc plane": 25}, "electron_density_of_states_mass_mₑ": 5.9, "effective_density_of_conduction_states_at_300_K_per_cm3": 3.6e+20, "conduction_bottom_at": "zone-boundary point k = (1, 0, 0)", "distance_to_the_next_conduction_band_eV": 0.04, "hole_mass_mₑ": 2.9, "hole_masses_by_direction_mₑ": {"along b": 1.8, "at 6° from c": 2.8, "at 6° from the normal to the bc plane": 12}, "hole_density_of_states_mass_mₑ": 7.5, "effective_density_of_valence_states_at_300_K_per_cm3": 5.2e+20, "valence_top_at": "zone-boundary point k = (1, 0, 0)", "distance_to_the_next_valence_band_eV": 0.0}, "structure": {"cell": {"a": 13.15, "b": 4.303, "c": 8.054, "beta": 108.65}, "sites": [["Ho", "8f", 0.1753, 0.0124, 0.086], ["Cr", "4e", 0, 0.4567, 0.25], ["O", "8f", -0.0006, 0.2286, 0.4138], ["O", "8f", 0.1063, 0.3259, 0.8069], ["O", "8f", 0.2406, 0.4685, 0.6216]], "relaxed_in": "r²SCAN", "starting_structure": "a calculated one from the Open Quantum Materials Database"}, "ground_state": {"method": "r²SCAN", "program": "our DFT code", "energy_above_hull_meV_per_atom": 35, "magnetic_order_without_4f_moments": "none"}, "notes_on_the_results": {"notes": ["The remaining notes are on the crystal's structure and ground state.", "The crystal lies 35 meV per atom above another structure of this formula, one from our own calculations in space group P2_1/m."], "on_the_method": {"known_error": "We have no test on bands as narrow as its electrons', whose masses depend strongly on the functional, and whose real carriers often hop as small polarons."}}, "run_times": {"this_property": ["Our DFT code, r²SCAN single point with band energies, 5 runs (18 atoms, 60 k-points): from 11 s (bands at 72 k-points) to 33 s (bands at 320 k-points) on 16 vCPUs (Intel Xeon), summing to 1.8 min.", "BoltzTraP2, band interpolation and Boltzmann transport (18 atoms, 8 bands, 600 irreducible k-points): 8 s on 4 vCPUs (Intel Xeon).", "Together these used 29 vCPU-minutes."]}}